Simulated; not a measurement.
{"material": "amorphous Ga₂₃Ge₈Te₄₈Se₂₁", "family": "selector and phase-change alloys", "design": {"base": "Te", "second": "Ge", "second_percent": 8, "third": "Ga", "third_percent": 23, "fourth": "Se", "fourth_percent": 21}, "nominal_atomic_percent": {"Ga": 23.0, "Ge": 8.0, "Se": 21.0, "Te": 48.0}, "method": "One cell of this glass, which learned potentials quenched from the melt and DFT then relaxed. One cell's values scatter about the glass's. The melts were cooled under a load, which was chosen to bring six trial glasses near their measured densities. So fast a quench leaves more disorder than a real glass has, and the composition may really crystallise or unmix. VASP then calculated the cells in r²SCAN+rVV10 at one k-point, without spin. A cell counts as relaxed if no force is over 0.15 eV/Å. A learned potential proposes how the ions follow a strain or a field, and directions in which it slides are pinned. That can leave one cell's modulus a fifth too high. The moduli are Voigt's averages, an upper bound. Neighbours are counted within 0.4 Å of the sum of their covalent radii but not across four-membered rings, and their means are over the atoms. The mean bond length averages each kind of bond's median. The formation energy is from the elements' crystals and molecules, whose runs had their own cutoff and k-meshes, with no correction. The electrons' responses are plain r²SCAN's. The spectrum is of independent electrons on a finer mesh, with the empty bands raised by HSE06's shift. Tauc's line is fitted where α is 100,000 to 400,000 per cm. The index is at 1550 nm, from that spectrum alone. The index leaves out the defects' absorption, below the Tauc gap or under 0.25 eV in r²SCAN. A nearly gapless cell's index can be a fifth from the others'.", "check_against_measurements": {"summary": "Against measurements on chalcogenide films and glasses, this method's mean error, and its root-mean-square error in a change, were: density 3% low and 4% (32 cases, and 1 with no value); Young's modulus 14% low and 20% (32 cases); index 7% high and 11% (18 cases); dielectric constant κ 4% high and 24% (8 cases, and 2 with no value); Tauc gap 22% low and 29% (27 cases). Over amorphous materials of all sorts, they were 1% high and 2% for 50 bond lengths, and 1% high and 13% for 53 coordination numbers. Between like materials the Tauc gap did no better than predicting no change. There were too few cases to judge dielectric constant κ. No formation energy or thermal conductivity was compared.", "properties": {"density": {"bar": "met", "least_change_taken_as_resolved": "10%"}, "Young's modulus": {"bar": "missed, with an error in a change of 20%, against a bar of 13% and 44% for predicting no change", "least_change_taken_as_resolved": "22%"}, "refractive index": {"bar": "missed, with an error in a change of 11%, against a bar of 3.5% and 22% for predicting no change", "least_change_taken_as_resolved": "13%"}, "mean bond length": {"bar": "missed, with an error in a change of 2.7% among films, against a bar of 2% and 22% for predicting no change", "least_change_taken_as_resolved": "4%"}, "mean coordination number": {"bar": "missed, with an error in a change of 13% (15% among films), against a bar of 10% and 69% for predicting no change", "least_change_taken_as_resolved": "17%"}}, "failed": {"Tauc gap, between like materials": "an error in a change of 29%, against a bar of 9% and 24% for predicting no change"}}, "atoms_in_the_cell": {"Ga": 24, "Ge": 8, "Se": 21, "Te": 49}, "density_g_per_cm3": 5.169, "youngs_modulus_gpa": 20.401, "mean_coordination": 2.98, "mean_bond_length_angstrom": 2.633, "formation_energy_ev_per_atom": -0.224, "static_dielectric_constant": 22.902, "refractive_index": 3.664, "tauc_gap_ev": 0.64, "bulk_modulus_gpa": 15.583, "shear_modulus_gpa": 7.958, "electronic_dielectric_constant": 11.949, "hse06_gap_between_levels_at_gamma_ev": 0.931, "failures": [], "structure_from_the_learned_potential": {"cubic_cell_side_angstrom": 14.837, "positions_angstrom": {"Ga": [[1.165, 13.101, 3.552], [3.279, 5.35, 0.008], [0.657, 7.24, 5.197], [4.566, 14.524, 11.082], [6.44, 3.539, 14.021], [12.185, 3.372, 14.712], [11.946, 5.908, 12.019], [0.859, 14.78, 9.903], [6.862, 6.5, 0.88], [5.946, 11.596, 12.37], [9.736, 7.322, 9.326], [10.938, 12.518, 14.782], [4.803, 14.717, 3.082], [3.27, 8.932, 7.761], [8.412, 8.556, 4.715], [9.733, 10.583, 12.179], [1.908, 10.009, 4.43], [0.64, 10.299, 0.668], [9.957, 1.187, 5.864], [13.415, 0.935, 7.435], [3.201, 11.327, 10.069], [5.779, 14.549, 14.181], [7.194, 9.944, 9.468], [13.428, 9.251, 13.381]], "Ge": [[6.731, 2.325, 6.66], [8.971, 4.532, 6.089], [13.497, 13.381, 12.765], [0.844, 3.761, 5.563], [13.025, 1.849, 11.463], [11.446, 4.216, 8.477], [2.167, 4.818, 8.684], [8.88, 0.6, 0.519]], "Se": [[3.787, 10.576, 12.201], [4.424, 3.323, 0.442], [11.239, 6.433, 7.668], [11.331, 1.84, 13.057], [9.483, 13.401, 1.646], [6.763, 4.623, 7.198], [9.655, 5.843, 11.242], [14.633, 8.129, 0.279], [13.092, 13.582, 0.485], [8.266, 4.795, 14.823], [6.419, 0.828, 1.443], [9.079, 11.504, 9.184], [7.466, 9.649, 11.897], [12.166, 5.705, 14.326], [3.016, 8.055, 5.496], [3.596, 14.688, 13.223], [6.526, 12.345, 14.53], [13.027, 8.016, 11.318], [2.958, 13.73, 9.414], [0.664, 1.677, 8.245], [6.469, 13.173, 10.66]], "Te": [[10.981, 9.691, 9.954], [0.525, 0.978, 12.317], [4.975, 7.076, 13.74], [3.436, 4.278, 6.283], [11.059, 14.116, 4.479], [7.381, 1.399, 12.72], [7.448, 7.709, 8.242], [8.095, 2.36, 4.407], [13.794, 12.938, 9.714], [12.07, 2.898, 6.242], [7.317, 11.783, 3.72], [3.741, 6.97, 9.469], [0.003, 5.827, 7.258], [3.015, 10.241, 1.905], [5.993, 9.513, 4.622], [10.443, 2.61, 1.807], [3.032, 13.102, 1.669], [9.265, 9.781, 2.497], [5.705, 13.79, 5.283], [2.873, 1.663, 2.656], [14.197, 9.371, 4.548], [1.107, 10.0, 8.944], [13.897, 11.777, 2.317], [2.99, 6.591, 2.295], [14.476, 2.702, 0.876], [8.754, 6.106, 3.902], [1.298, 7.673, 10.794], [8.53, 0.908, 8.098], [0.657, 5.413, 3.282], [4.229, 1.596, 6.748], [5.612, 4.997, 11.893], [5.02, 10.885, 8.182], [5.969, 5.849, 3.295], [0.811, 0.71, 4.317], [1.355, 5.274, 13.056], [10.214, 13.141, 12.366], [2.175, 12.16, 5.759], [11.942, 0.218, 9.603], [9.353, 3.299, 9.751], [7.415, 9.024, 0.603], [12.902, 1.482, 2.898], [5.761, 1.989, 10.38], [8.66, 11.813, 6.526], [11.05, 9.824, 14.362], [13.416, 4.25, 10.374], [10.387, 9.78, 5.932], [0.336, 11.245, 12.993], [3.173, 3.57, 11.712], [13.251, 13.548, 6.082]]}}, "structure_relaxed_by_dft": {"cubic_cell_side_angstrom": 14.836, "positions_angstrom": {"Ga": [[1.188, 13.111, 3.585], [3.289, 5.305, 14.746], [0.699, 7.21, 5.16], [4.557, 14.479, 11.074], [6.475, 3.487, 14.029], [12.226, 3.323, 14.726], [11.944, 5.872, 12.008], [0.846, 14.823, 9.88], [6.827, 6.421, 0.913], [5.957, 11.569, 12.363], [9.728, 7.32, 9.321], [11.036, 12.514, 14.78], [4.871, 14.716, 3.156], [3.239, 8.934, 7.775], [8.284, 8.587, 4.876], [9.761, 10.565, 12.195], [1.988, 10.009, 4.455], [0.648, 10.262, 0.682], [9.919, 1.244, 5.834], [13.362, 0.975, 7.386], [3.191, 11.314, 10.112], [5.798, 14.517, 14.169], [7.209, 9.984, 9.461], [13.394, 9.22, 13.402]], "Ge": [[6.662, 2.378, 6.628], [8.915, 4.587, 6.096], [13.514, 13.438, 12.809], [0.802, 3.813, 5.609], [13.023, 1.881, 11.444], [11.4, 4.203, 8.407], [2.093, 4.861, 8.785], [8.859, 0.567, 0.505]], "Se": [[3.793, 10.564, 12.242], [4.386, 3.246, 0.313], [11.273, 6.468, 7.695], [11.321, 1.862, 13.031], [9.53, 13.371, 1.609], [6.679, 4.645, 7.216], [9.631, 5.844, 11.25], [14.682, 8.083, 0.225], [13.189, 13.577, 0.531], [8.275, 4.723, 0.075], [6.45, 0.798, 1.444], [9.112, 11.502, 9.183], [7.488, 9.635, 11.903], [12.189, 5.66, 14.317], [3.057, 8.023, 5.504], [3.614, 14.633, 13.227], [6.583, 12.329, 14.505], [12.989, 8.007, 11.322], [2.932, 13.725, 9.42], [0.612, 1.724, 8.22], [6.469, 13.146, 10.629]], "Te": [[10.985, 9.694, 9.955], [0.54, 1.031, 12.289], [5.014, 7.035, 13.659], [3.342, 4.254, 6.392], [11.015, 14.161, 4.461], [7.435, 1.349, 12.708], [7.461, 7.762, 8.207], [8.056, 2.439, 4.394], [13.761, 13.005, 9.695], [12.056, 2.917, 6.107], [7.365, 11.837, 3.718], [3.746, 6.972, 9.495], [14.801, 5.912, 7.286], [3.048, 10.244, 1.902], [5.91, 9.654, 4.662], [10.442, 2.525, 1.813], [3.102, 13.106, 1.724], [9.152, 9.812, 2.544], [5.794, 13.889, 5.397], [2.955, 1.658, 2.704], [14.259, 9.405, 4.563], [1.107, 9.997, 8.993], [13.915, 11.718, 2.37], [2.948, 6.577, 2.197], [14.503, 2.621, 0.879], [8.623, 6.183, 3.933], [1.349, 7.639, 10.858], [8.499, 1.002, 8.09], [0.652, 5.378, 3.239], [4.238, 1.476, 6.643], [5.718, 4.964, 11.867], [4.996, 10.9, 8.206], [5.821, 5.862, 3.299], [0.847, 0.74, 4.327], [1.406, 5.227, 12.888], [10.303, 13.112, 12.356], [2.219, 12.167, 5.77], [11.919, 0.258, 9.58], [9.291, 3.39, 9.756], [7.388, 8.949, 0.594], [12.883, 1.389, 2.946], [5.762, 1.954, 10.375], [8.726, 11.909, 6.499], [11.036, 9.81, 14.43], [13.381, 4.262, 10.306], [10.374, 9.81, 5.893], [0.295, 11.242, 13.01], [3.282, 3.523, 11.554], [13.142, 13.539, 6.146]]}}, "run_times": ["melt and quench on a learned NEP in LAMMPS, and an anneal on PET-MAD-S 1.6, 6 runs (98 to 102 atoms): 1,112 to 1,339 s each on 4 vCPUs (AMD EPYC).", "r²SCAN+rVV10 relaxation in VASP, 6 runs (98 to 102 atoms): 444 to 1,373 s each on 16 vCPUs (AMD EPYC, Intel Xeon).", "r²SCAN response to a field in VASP, 3 runs (98 to 102 atoms): 1,761 to 3,009 s each on 16 vCPUs (AMD EPYC, Intel Xeon).", "r²SCAN+rVV10 force constants in VASP, 3 runs (98 to 102 atoms): 618 to 972 s each on 16 vCPUs (AMD EPYC, Intel Xeon).", "r²SCAN+rVV10 elastic constants in VASP, 6 runs (98 to 102 atoms): 760 to 1,311 s each on 16 vCPUs (AMD EPYC, Intel Xeon).", "HSE06 levels in VASP, 4 runs (98 to 102 atoms): 152 to 315 s each on 16 vCPUs (AMD EPYC, Intel Xeon).", "r²SCAN optical spectrum in VASP, 4 runs (98 to 102 atoms): 571 to 1,004 s each on 16 vCPUs (AMD EPYC).", "r²SCAN response to a field in VASP, with no result: 140 s on 16 vCPUs (AMD EPYC)."]}